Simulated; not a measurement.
{"formula": "C18H14N2O4Zn", "space_group": "C2/c", "property": "orbital make-up of the electronic states", "method": {"name": "r²SCAN+rVV10, with Löwdin's projections of the states", "program": "our DFT code", "known_error": "In our tests on 61 crystals, our DFT code and VASP agreed within 0.05 eV on a centre and 1 point on a share nine times in ten, but another choice of orbitals often changes a share by 10 to 60% of itself, and typically moves a centre by 0.1 eV, or by 0.3 for an early metal's d and 0.7 for a metal's p."}, "notes": ["Our DFT code projects the states on free atoms' orbitals, made orthogonal by Löwdin's method, and our own script averages over energy, so counts and shares are approximate.", "A shell's centre is the mean energy of the middle 80% of its filled states, over all its element's atoms, and its marks are the means around their 10% and 90% points. Its count includes its share of the bonds, so a formally empty shell has one too.", "What a shell has below the lowest energy that is counted, as in the 2s bands of N, O and F, is left out, so its count can be short.", "In our tests against measurement (in arXiv:1505.05245 and arXiv:2007.11150), r²SCAN put the d states of Zn and Cd 1.6 to 3.2 eV too high.", "Energies are from the valence-band top, and states are counted down to −12 eV, or −17 for Zn 3d. A shell may have gaps between its marks, so its centre is a mean and needn't be a level. Weight in a distant band can pull a mark far out, and the centre too.", "The shares of the highest filled and the lowest empty state are means over any states that are degenerate with them. Those within 0.3 eV can differ, since a flatter band nearby can outweigh that state.", "The rest of the states lies in shells that aren't named, such as most elements' outer s, or in no orbital, as between the atoms. Most metals' empty p shells aren't projected on, so their neighbours' counts and shares take in part of that weight.", "The remaining notes are on the crystal's structure and ground state.", "The gap in r²SCAN+rVV10 is typically 20 to 30% too narrow, by our tests."], "values": {"filled_shells": {"N 2p": {"electrons_per_atom": 3.7, "centre_eV": -4.63, "lower_mark_eV": -9.9, "upper_mark_eV": -1.3}, "H 1s": {"electrons_per_atom": 0.7, "centre_eV": -5.65, "lower_mark_eV": -9.8, "upper_mark_eV": -2.8}, "Zn 3d": {"electrons_per_atom": 9.9, "centre_eV": -4.32, "lower_mark_eV": -5.6, "upper_mark_eV": -2.5}, "C 2p": {"electrons_per_atom": 2.7, "centre_eV": -4.64, "lower_mark_eV": -9.5, "upper_mark_eV": -0.9}, "O 2p": {"electrons_per_atom": 4.8, "centre_eV": -2.55, "lower_mark_eV": -6.4, "upper_mark_eV": -0.1}}, "shares_within_0.3_eV_of_the_valence_band_top_percent": {"O 2p": 88, "C 2p": 7, "Zn 3d": 1, "the rest": 3}, "shares_within_0.3_eV_of_the_conduction_band_bottom_percent": {"C 2p": 72, "N 2p": 13, "O 2p": 10, "the rest": 5}, "shares_of_the_highest_filled_state_percent": {"O 2p": 90, "C 2p": 6, "Zn 3d": 2, "the rest": 2}, "shares_of_the_lowest_empty_state_percent": {"C 2p": 71, "N 2p": 17, "O 2p": 7, "the rest": 5}}, "structure": {"cell": {"a": 20.093, "b": 6.247, "c": 13.754, "beta": 110.12}, "sites": [["N", "8f", 0.0535, 0.2167, 0.1853], ["H", "8f", 0.0284, 0.0028, 0.8602], ["H", "8f", 0.0401, 0.2735, 0.5812], ["H", "8f", 0.1401, 0.4187, 0.2254], ["H", "8f", 0.1638, 0.1881, 0.5936], ["H", "8f", 0.148, 0.0747, 0.8682], ["H", "8f", 0.2156, 0.1666, 0.1687], ["H", "8f", 0.2409, 0.373, 0.548], ["Zn", "4e", 0, 0.4112, 0.25], ["C", "8f", 0.026, 0.027, 0.1458], ["C", "8f", 0.0646, 0.123, 0.6134], ["C", "8f", 0.1205, 0.263, 0.1933], ["C", "8f", 0.1338, 0.0755, 0.6217], ["C", "8f", 0.1211, 0.4889, 0.9014], ["C", "8f", 0.1622, 0.1215, 0.1624], ["C", "8f", 0.1874, 0.3639, 0.9529], ["C", "8f", 0.1928, 0.1511, 0.9255], ["C", "8f", 0.245, 0.4616, 0.0276], ["O", "8f", 0.0709, 0.3868, 0.8326], ["O", "8f", 0.1174, 0.32, 0.4232]], "relaxed_in": "r²SCAN+rVV10", "starting_structure": "a measured one from the Crystallography Open Database"}, "ground_state": {"method": "r²SCAN+rVV10", "program": "our DFT code", "energy_above_hull_meV_per_atom": 190, "magnetic_order": "none"}, "notes_on_the_results": {"notes": ["The remaining notes are on the crystal's structure and ground state.", "Its volume ends 7% smaller and its cell's c ends 7% shorter than in the measured structure from which it began. The calculation leaves out thermal and zero-point expansion."]}, "run_times": {"this_property": ["Our DFT code, r²SCAN+rVV10 single point with density of states (78 atoms, 75 k-points, 500-point k-mesh for the density of states): 4.8 min on 16 vCPUs (AMD EPYC)."]}}